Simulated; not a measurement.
{"film": "amorphous ZnSnO₃", "gas": "NH₃", "bond": "Zn–O", "reaction": "Zn–O + NH₃ → Zn–NH₂ + H–O", "method": "Plane-wave PAW DFT in VASP 6.6.1, at Γ, in fixed periodic cells with one molecule and no spin. The learned potential PET-MAD, with D3(BJ), proposed paths from each bond's roomiest sides, chose the bonds that DFT repeats, and chose the optimiser's steps. r²SCAN+rVV10 converged every minimum and saddle on its own forces at 400 eV, and relaxed down both sides of each saddle. Vibrations, and the energies that an outcome or a doubt quotes, are also at those settings. The other energies are single points at those structures, at 600 eV and with harder PAW datasets for most non-metals, in r²SCAN+rVV10, r²SCAN, rev-vdW-DF2 and PBE0-D3(BJ), of which the last three may prefer other structures. The top and the products were also tried as a triplet and with opposed spins, in r²SCAN+rVV10.", "cells": "The film is modelled by 6 periodic cells, with no surface, which were chosen from 8 for a low energy and a wide gap. First the learned potential PET-MAD-S 1.6 quenched them from the melt at a median of about 60 K/ps, with springs to keep hot anions from pairing. r²SCAN, in an earlier build of our DFT code, then aged each by keeping whichever of over 100 local disturbances lowered it, and r²SCAN+rVV10 relaxed it to zero stress. This record uses 2 of them, with their atoms relaxed again in VASP.", "atoms_in_a_cell": {"O": 63, "Sn": 21, "Zn": 21}, "check_against_measurements": "These reactions missed our check against the literature, which is thin, and covers only H₂O and H₂ at Si–O, Ge–O, Si–Si and Si–N. With zero-point energies, r²SCAN+rVV10's lowest energies of reaction were 0.5 to 1.6 eV under four measured enthalpies, in silica, a sodium silicate and amorphous silicon, with one sign right. That mean error of 1.1 eV, or 530% of their size, misses both our first mark of 35% and the looser 0.3 eV that replaced it. Looking afterwards, we found each measured value between our lowest and typical ones, so these quickly made cells' most strained bonds are probably weaker than those that such measurements see. Only two of three measured orders were right, as H₂ came out harder to free from silicon than from its nitride. Two barriers met their mark of 25% on average, which says little: H₂'s release from silicon was 36% too high, and SiO₂'s typical barrier for H₂O matched a value that a model only extrapolates from the growth of cracks.", "known_errors": "In 14 such reactions of small molecules, all four functionals put the top too low against CCSD(T), by 0.16 to 0.23 eV on average (12 to 18%). So their agreement doesn't bound the error, and a rate may be 10³ to 10⁴ times too high at 25 °C, though tunnelling would raise the true one. Their energies of reaction were 0.03 to 0.05 eV off (4 to 8%). At 26 bonds in films, none of them a sulphide or selenide, our second DFT code agreed in r²SCAN+rVV10 to about 0.01 eV (1 to 2%). So did a 2×2×2 mesh, but for In₂O₃ and silicon's Si–Si, where it was 0.05 to 0.08 eV higher (3 to 13%). The search can miss the molecule's lowest pose near a bond, which leaves a barrier too low. The rest is by the learned potential. In a cell twice as wide, tops moved by 0.05 eV on average (3%) and products by 0.08 eV (13%), mostly down. The choice of random bonds leaves a typical value unsure by about 0.2 eV (11% of a top, and 27% of an energy of reaction), and a lowest value depends on these cells' few most strained bonds. The search is less sure in a film with a metal. In three of six such cases, twice the effort found a top or products 0.3 to 0.4 eV lower (about half the lowest values' mean size). It moved medians by up to 0.4 eV (45% of their mean size) for H₂O, and by up to 1.9 eV (160%) for HBr in Al₂O₃, so a large molecule's typical values in a dense film mean little.", "definitions": "The molecule H–Y splits across one of the film's bonds M–X, to give M–Y and X–H. Here M is Zn, X is O, and Y is the molecule's N. At a metal, Y usually ends among several cations, of which M is only one and needn't be the nearest, so a film's different bonds can give much the same products. Energies over the free gas include the strain of making room in a cell of fixed volume, which a surface would spare, and which can outweigh the bonds' own energies in a dense film or for a large molecule. The molecule reacts alone, inside the film. A second molecule, a surface, a charge or a radical can lower the barrier greatly. Other reactions, as where H goes to an atom that isn't bonded to M, weren't searched, and may be easier or end lower. These products too may lie lower once they have moved further apart. The top is the path's highest saddle, and the barrier counts from the lowest minimum found before it, which is usually the intact molecule near the bond or bound to M. Its way through the film to that minimum isn't included, and may be the slower step. The potential also proposed other forms of the molecule and of the products near the path's two ends, and the ways between those and the path weren't followed. The energy of reaction is that of the products' lowest form found. Where the film relaxed lower once the gas was taken away, energies count from that. Rates are for one bond, by harmonic transition-state theory, with no tunnelling or back reaction. Only the molecule, M, X and X's own H vibrate, none more softly than 60 cm⁻¹. A prefactor goes with the barrier as given, and so holds the zero-point term. The rate at 1 bar is the rate once there times the chance that a molecule is there, in equilibrium with an ideal gas, and free energies have each gas at 1 bar. The film needn't last at these temperatures.", "search": "The cells have 145 such bonds. The potential searched 16 at random, and 16 more whose tops or products were their cell's lowest in a quicker look at the rest. At the random ones it found a saddle at 14, the molecule splitting at another bond first at 1 and products that didn't last at 1. Those counts aren't DFT's.", "summary_eV": {"the lowest top over the free gas": {"r²SCAN+rVV10": 0.67, "r²SCAN": 0.99, "rev-vdW-DF2": 1.11, "PBE0-D3(BJ)": 0.59, "note": "It isn't known whether the film goes back to what it was once the gas is taken away. The path's stretches weren't all joined by saddles' own descents, so it may have a further hump. The path's own end is only 0.01 eV under its top, so the way on to the products' lowest form may pass higher."}, "the barrier at the bond with the lowest top": {"r²SCAN+rVV10": 0.59, "r²SCAN": 0.6, "rev-vdW-DF2": 0.55, "PBE0-D3(BJ)": 0.6, "note": "It isn't known whether the film goes back to what it was once the gas is taken away. The path's stretches weren't all joined by saddles' own descents, so it may have a further hump. The path's own end is only 0.01 eV under its top, so the way on to the products' lowest form may pass higher."}, "the lowest energy of reaction": {"r²SCAN+rVV10": 0.09, "r²SCAN": 0.46, "rev-vdW-DF2": 0.38, "PBE0-D3(BJ)": 0.2}, "a typical top over the free gas": {"r²SCAN+rVV10": 1.68, "r²SCAN": 2.03, "rev-vdW-DF2": 1.97, "PBE0-D3(BJ)": 1.7, "note": "It's over 3 bonds. A doubt at one of them: With the gas taken from the path's start, the film relaxes to a form 0.21 eV over its first, so energies over the bare film may be too high by as much, and the barrier off by as much. A doubt at one of them: It isn't known whether the film goes back to what it was once the gas is taken away."}, "a typical barrier": {"note": "None is given at a metal, where it would mostly measure dragging a bound molecule from another cation to a crowded bond."}, "a typical energy of reaction": {"r²SCAN+rVV10": 1.08, "r²SCAN": 1.42, "rev-vdW-DF2": 1.43, "PBE0-D3(BJ)": 1.03, "note": "It's over 3 bonds. A doubt at one of them: With the gas taken from the path's start, the film relaxes to a form 0.21 eV over its first, so energies over the bare film may be too high by as much, and the barrier off by as much. A doubt at one of them: It isn't known whether the film goes back to what it was once the gas is taken away."}}, "methods_agree_on": {"the sign of the lowest energy of reaction": true, "the sign of a typical energy of reaction": true, "the order of the bonds' tops": false, "the order of their energies of reaction": false}, "bonds": [{"cell": 1, "atoms_M_and_X": [89, 23], "chosen_for": "being typical", "no_result": "r²SCAN+rVV10 gave no result here. The products fell back."}, {"cell": 1, "atoms_M_and_X": [97, 15], "chosen_for": "a low top", "outcome": "The path has one saddle. The molecule rests on another atom than M, and the barrier includes its move from there, where it may split more easily. With the rest of the film held, the reacting atoms have no unstable vibration at the top, so their softest stands in for it, and any rate is rougher. M and X stay bonded in the products.", "over_the_free_gas_and_the_bare_film_eV": {"before the top": {"r²SCAN+rVV10": 0.12, "r²SCAN": 0.49, "rev-vdW-DF2": 0.32, "PBE0-D3(BJ)": 0.19}, "top": {"r²SCAN+rVV10": 0.85, "r²SCAN": 1.22, "rev-vdW-DF2": 1.1, "PBE0-D3(BJ)": 0.89}, "products": {"r²SCAN+rVV10": 0.73, "r²SCAN": 1.1, "rev-vdW-DF2": 0.98, "PBE0-D3(BJ)": 0.78}}, "barrier_eV": {"r²SCAN+rVV10": 0.72, "r²SCAN": 0.73, "rev-vdW-DF2": 0.78, "PBE0-D3(BJ)": 0.71}, "r²SCAN+rVV10": {"zero-point_energies_to_add_eV": {"before the top": 0.17, "top": 0.11, "products": 0.12}, "bare_film": {"M's_neighbours_Å": "O 1.92, O 1.97, O 1.99, O 2.02", "X's_neighbours_Å": "Zn 1.92, Zn 2.00, Sn 2.02", "angles_at_X_from_M_degrees": [123, 125], "distances_Å": {"M–X": 1.92}, "Bader_charges": {"M": 1.29, "X": -1.28}, "gap_at_Γ_eV": {"r²SCAN+rVV10": 1.24, "PBE0-D3(BJ)": 3.16}}, "before the top": {"distances_Å": {"M–X": 1.96, "M–Y": 2.83, "Y–H": 1.03, "X–H": 1.66}, "Bader_charges": {"M": 1.29, "X": -1.28, "Y": -1.39, "H": 0.47}, "Y's_neighbours_Å": "H 1.02, H 1.03, H 1.03, Sn 2.20", "other_bonds_changed": {"made": {"O–Sn": 1, "O–Zn": 1, "Sn–N(Y)": 1}, "parted": {"O–Sn": 1}}, "gap_at_Γ_eV": {"r²SCAN+rVV10": 1.28, "PBE0-D3(BJ)": 3.19}}, "top": {"distances_Å": {"M–X": 2.1, "M–Y": 2.24, "Y–H": 1.91, "X–H": 0.98}, "Bader_charges": {"M": 1.3, "X": -1.28, "Y": -1.44, "H": 0.59}, "other_bonds_changed": {"made": {"O–Zn": 2, "Sn–N(Y)": 1}, "parted": {"O(X)–Zn": 1, "O–Sn": 1}}, "gap_at_Γ_eV": {"r²SCAN+rVV10": 1.27, "PBE0-D3(BJ)": 3.07}}, "products": {"distances_Å": {"M–X": 2.04, "M–Y": 2.06, "Y–H": 3.16, "X–H": 0.97}, "Bader_charges": {"M": 1.29, "X": -1.28, "Y": -1.44, "H": 0.59}, "Y's_neighbours_Å": "H 1.02, H 1.02, Zn 2.06, Sn 2.13", "other_bonds_changed": {"made": {"O–Zn": 2, "Sn–N(Y)": 1}, "parted": {"O(X)–Zn": 1, "O–Sn": 1}}, "gap_at_Γ_eV": {"r²SCAN+rVV10": 1.2, "PBE0-D3(BJ)": 3.04}}, "atoms_about_M_at_the_top_Å": "Zn(M) 0.00 0.00 0.00; O -1.06 -1.35 -0.84; O 0.17 1.31 -1.49; H(H) -0.57 0.48 1.93; O(X) -1.29 -0.14 1.66; O 2.11 0.15 0.38; N(Y) 0.29 1.95 1.07; H 0.72 1.88 1.99; O 1.16 -0.96 -2.40; Sn 1.85 2.13 -0.35; H -0.32 2.76 1.14; Zn -1.93 -2.54 0.47; Zn -1.06 2.90 -1.26; Sn -2.80 1.33 1.43; O 1.12 0.76 3.45; O -2.31 2.96 0.30; O 0.95 3.72 -1.18; O -1.67 -3.02 2.36; O -1.91 2.07 3.09; Zn -0.78 0.77 4.08; O 2.76 3.29 1.05; O -3.95 -0.17 2.33; Zn -3.04 -1.80 3.06; O -2.05 -0.70 4.49; O 0.00 4.78 1.56", "rates": {"25 °C": {"log10_prefactor_per_s": 13.7, "log10_rate_once_there_per_s": 1.5, "log10_rate_at_1_bar_per_s": -11.5, "its_range_over_the_methods": [-17.8, -11.5], "free_energy_of_reaction_eV": 1.32}, "400 °C": {"log10_prefactor_per_s": 13.3, "log10_rate_once_there_per_s": 7.9, "log10_rate_at_1_bar_per_s": -2.9, "its_range_over_the_methods": [-5.7, -2.9], "free_energy_of_reaction_eV": 1.97}, "900 °C": {"log10_prefactor_per_s": 13.3, "log10_rate_once_there_per_s": 10.2, "log10_rate_at_1_bar_per_s": 0.2, "its_range_over_the_methods": [-1.4, 0.2], "free_energy_of_reaction_eV": 2.8}}}}, {"cell": 2, "atoms_M_and_X": [87, 45], "chosen_for": "being typical", "outcome": "The path has one saddle. With the final settings and zero-point energies next to no barrier is left, so it has no rate.", "over_the_free_gas_and_the_bare_film_eV": {"before the top": {"r²SCAN+rVV10": 1.46, "r²SCAN": 1.77, "rev-vdW-DF2": 1.99, "PBE0-D3(BJ)": 1.23}, "top": {"r²SCAN+rVV10": 1.56, "r²SCAN": 1.87, "rev-vdW-DF2": 2.09, "PBE0-D3(BJ)": 1.32}, "products": {"r²SCAN+rVV10": 1.03, "r²SCAN": 1.34, "rev-vdW-DF2": 1.61, "PBE0-D3(BJ)": 0.74}}, "barrier_eV": {"r²SCAN+rVV10": 0.1, "r²SCAN": 0.1, "rev-vdW-DF2": 0.1, "PBE0-D3(BJ)": 0.09}, "r²SCAN+rVV10": {"zero-point_energies_to_add_eV": {"before the top": 0.14, "top": 0.01, "products": 0.16}, "top's_imaginary_wavenumber_with_the_rest_of_the_film_held_per_cm": 472, "bare_film": {"M's_neighbours_Å": "O 1.91, O 1.92, O 2.03, O 2.13", "X's_neighbours_Å": "Zn 1.91, Zn 1.91, Sn 2.03", "angles_at_X_from_M_degrees": [103, 117], "distances_Å": {"M–X": 1.91}, "Bader_charges": {"M": 1.28, "X": -1.25}, "gap_at_Γ_eV": {"r²SCAN+rVV10": 1.22, "PBE0-D3(BJ)": 3.13}}, "before the top": {"distances_Å": {"M–X": 3.89, "M–Y": 2.0, "Y–H": 1.05, "X–H": 1.59}, "Bader_charges": {"M": 1.27, "X": -1.27, "Y": -1.37, "H": 0.53}, "Y's_neighbours_Å": "H 1.02, H 1.02, H 1.05, Zn 2.00", "other_bonds_changed": {"made": {"O–Sn": 4, "O–Zn": 2, "O–Zn(M)": 1, "O(X)–Zn": 1}, "parted": {"O–Zn": 3, "O–Sn": 2, "O–Zn(M)": 1}}, "gap_at_Γ_eV": {"r²SCAN+rVV10": 1.21, "PBE0-D3(BJ)": 3.06}}, "top": {"distances_Å": {"M–X": 3.6, "M–Y": 2.0, "Y–H": 1.2, "X–H": 1.26}, "Bader_charges": {"M": 1.27, "X": -1.27, "Y": -1.4, "H": 0.57}, "other_bonds_changed": {"made": {"O–Sn": 4, "O–Zn": 2, "O–Zn(M)": 1, "O(X)–Zn": 1}, "parted": {"O–Zn": 4, "O–Sn": 2, "O–Zn(M)": 1}}, "gap_at_Γ_eV": {"r²SCAN+rVV10": 1.22, "PBE0-D3(BJ)": 3.07}}, "products": {"distances_Å": {"M–X": 3.41, "M–Y": 1.95, "Y–H": 2.23, "X–H": 0.97}, "Bader_charges": {"M": 1.24, "X": -1.27, "Y": -1.34, "H": 0.62}, "Y's_neighbours_Å": "H 1.02, H 1.03, Zn 1.95, Zn 1.95", "other_bonds_changed": {"made": {"O–Sn": 4, "O–Zn": 1, "O–Zn(M)": 1, "O(X)–Zn": 1, "Zn–N(Y)": 1}, "parted": {"O–Sn": 2, "O–Zn": 2, "O–Zn(M)": 1}}, "gap_at_Γ_eV": {"r²SCAN+rVV10": 1.22, "PBE0-D3(BJ)": 3.11}}, "atoms_about_M_at_the_top_Å": "Zn(M) 0.00 0.00 0.00; O 0.64 1.29 -1.21; O -1.30 -0.10 1.44; N(Y) 1.66 -0.36 1.05; O -0.93 -1.57 -0.82; H 1.28 -0.37 2.01; H 2.20 0.50 0.90; H(H) 2.13 -1.22 0.37; O 0.29 2.49 1.33; Sn -1.46 -2.23 1.01; O 1.78 -1.38 -2.33; O 0.22 -2.71 2.00; O(X) 3.06 -1.89 -0.15; O 0.79 0.78 3.43; Zn 3.17 -1.84 1.91; Sn 3.72 -0.82 -1.79; O 4.80 0.45 -0.64; O 2.75 -3.71 1.72; Zn 3.20 -3.77 -0.82; O 4.77 -2.52 -1.78", "rates": {"25 °C": {"free_energy_of_reaction_eV": 1.65}, "400 °C": {"free_energy_of_reaction_eV": 2.32}, "900 °C": {"free_energy_of_reaction_eV": 3.17}}}, "doubts": ["Some of these results are doubtful; see the notes after them."], "notes_on_the_results": {"doubts": ["With the gas taken from the path's start, the film relaxes to a form 0.21 eV over its first, so energies over the bare film may be too high by as much, and the barrier off by as much."]}}, {"cell": 2, "atoms_M_and_X": [89, 62], "chosen_for": "low products", "outcome": "The path has one saddle. The barrier counts from another minimum of the molecule's, which lies 0.11 eV under the path's start. The molecule rests on another atom than M, and the barrier includes its move from there, where it may split more easily. The products' lowest form is 0.63 eV under the path's own end. M and X stay bonded in the products.", "over_the_free_gas_and_the_bare_film_eV": {"before the top": {"r²SCAN+rVV10": 0.51, "r²SCAN": 0.85, "rev-vdW-DF2": 0.89, "PBE0-D3(BJ)": 0.47}, "top": {"r²SCAN+rVV10": 1.63, "r²SCAN": 1.97, "rev-vdW-DF2": 1.94, "PBE0-D3(BJ)": 1.62}, "products": {"r²SCAN+rVV10": 0.15, "r²SCAN": 0.54, "rev-vdW-DF2": 0.24, "PBE0-D3(BJ)": 0.3}}, "barrier_eV": {"r²SCAN+rVV10": 1.12, "r²SCAN": 1.12, "rev-vdW-DF2": 1.05, "PBE0-D3(BJ)": 1.14}, "r²SCAN+rVV10": {"zero-point_energies_to_add_eV": {"before the top": 0.14, "top": 0.04, "products": 0.14}, "top's_imaginary_wavenumber_with_the_rest_of_the_film_held_per_cm": 201, "bare_film": {"M's_neighbours_Å": "O 1.96, O 2.01, O 2.02, O 2.04", "X's_neighbours_Å": "Zn 1.96, Sn 2.05, Zn 2.10, Zn 2.13", "angles_at_X_from_M_degrees": [98, 109, 148], "distances_Å": {"M–X": 1.96}, "Bader_charges": {"M": 1.31, "X": -1.26}, "gap_at_Γ_eV": {"r²SCAN+rVV10": 1.22, "PBE0-D3(BJ)": 3.13}}, "before the top": {"distances_Å": {"M–X": 1.85, "M–Y": 3.3, "Y–H": 1.03, "X–H": 3.83}, "Bader_charges": {"M": 1.31, "X": -1.26, "Y": -1.36, "H": 0.49}, "Y's_neighbours_Å": "H 1.01, H 1.03, H 1.04, Zn 2.00", "other_bonds_changed": {"made": {"O–Zn": 4, "O–Sn": 1, "Zn–N(Y)": 1}, "parted": {"O–Zn": 3, "O–Zn(M)": 1, "O(X)–Zn": 1}}, "gap_at_Γ_eV": {"r²SCAN+rVV10": 1.18, "PBE0-D3(BJ)": 3.12}}, "top": {"distances_Å": {"M–X": 2.45, "M–Y": 1.99, "Y–H": 1.14, "X–H": 1.39}, "Bader_charges": {"M": 1.31, "X": -1.27, "Y": -1.47, "H": 0.53}, "other_bonds_changed": {"made": {"O–Zn": 1, "O–Sn": 1}, "parted": {"O–Zn": 2, "O(X)–Zn": 1}}, "gap_at_Γ_eV": {"r²SCAN+rVV10": 1.16, "PBE0-D3(BJ)": 3.09}}, "products": {"distances_Å": {"M–X": 2.05, "M–Y": 2.0, "Y–H": 3.12, "X–H": 0.98}, "Bader_charges": {"M": 1.28, "X": -1.28, "Y": -1.38, "H": 0.62}, "Y's_neighbours_Å": "H 1.02, H 1.03, Zn 2.00, Zn 2.03", "other_bonds_changed": {"made": {"O–Zn": 4, "O–Sn": 2, "O(X)–Zn": 1, "Zn–N(Y)": 1}, "parted": {"O–Zn": 3, "O–Zn(M)": 1, "O(X)–Sn": 1, "O(X)–Zn": 1}}, "gap_at_Γ_eV": {"r²SCAN+rVV10": 1.15, "PBE0-D3(BJ)": 3.07}}, "atoms_about_M_at_the_top_Å": "Zn(M) 0.00 0.00 0.00; O -1.90 -0.11 -0.36; N(Y) 1.61 0.05 1.18; H(H) 0.90 -0.69 1.69; O -0.24 2.21 0.18; O 1.23 -1.59 -0.98; O -0.06 0.40 -2.26; O(X) -0.34 -1.08 2.17; H 1.55 0.89 1.77; H 2.51 -0.11 0.74; Sn 0.49 2.36 -1.76; Sn -1.77 -0.67 -2.31; O 0.76 1.54 2.99; Sn -0.83 0.34 3.49; Zn 2.64 -1.25 2.71; O 2.46 -2.82 1.49; O 4.02 -0.71 0.48; Zn -0.68 -2.55 3.37; O 1.44 -1.86 4.27; O -2.08 -0.96 4.31", "rates": {"25 °C": {"log10_prefactor_per_s": 14.4, "log10_rate_once_there_per_s": -4.5, "log10_rate_at_1_bar_per_s": -23.3, "its_range_over_the_methods": [-29.1, -23.1], "free_energy_of_reaction_eV": 0.75}, "400 °C": {"log10_prefactor_per_s": 13.4, "log10_rate_once_there_per_s": 5.1, "log10_rate_at_1_bar_per_s": -8.1, "its_range_over_the_methods": [-10.6, -8.0], "free_energy_of_reaction_eV": 1.4}, "900 °C": {"log10_prefactor_per_s": 13.1, "log10_rate_once_there_per_s": 8.3, "log10_rate_at_1_bar_per_s": -2.7, "its_range_over_the_methods": [-4.2, -2.6], "free_energy_of_reaction_eV": 2.22}}}, "doubts": ["Some of these results are doubtful; see the notes after them."], "notes_on_the_results": {"doubts": ["With the gas taken from the path's start, the film relaxes to a form 0.28 eV over its first, so energies over the bare film may be too high by as much, and the barrier off by as much."]}}, {"cell": 2, "atoms_M_and_X": [92, 62], "chosen_for": "being typical", "outcome": "The path has one saddle. The molecule rests on another atom than M, and the barrier includes its move from there, where it may split more easily. The products' lowest form is 0.07 eV under the path's own end.", "over_the_free_gas_and_the_bare_film_eV": {"before the top": {"r²SCAN+rVV10": 1.06, "r²SCAN": 1.41, "rev-vdW-DF2": 1.38, "PBE0-D3(BJ)": 1.0}, "top": {"r²SCAN+rVV10": 1.6, "r²SCAN": 1.96, "rev-vdW-DF2": 1.91, "PBE0-D3(BJ)": 1.58}, "products": {"r²SCAN+rVV10": 1.42, "r²SCAN": 1.76, "rev-vdW-DF2": 1.82, "PBE0-D3(BJ)": 1.31}}, "barrier_eV": {"r²SCAN+rVV10": 0.54, "r²SCAN": 0.55, "rev-vdW-DF2": 0.54, "PBE0-D3(BJ)": 0.57}, "r²SCAN+rVV10": {"zero-point_energies_to_add_eV": {"before the top": 0.19, "top": 0.05, "products": 0.14}, "top's_imaginary_wavenumber_with_the_rest_of_the_film_held_per_cm": 273, "bare_film": {"M's_neighbours_Å": "O 2.00, O 2.02, O 2.10, O 2.13, O 2.14, O 2.25", "X's_neighbours_Å": "Zn 1.96, Sn 2.05, Zn 2.10, Zn 2.13", "angles_at_X_from_M_degrees": [89, 107, 148], "distances_Å": {"M–X": 2.1}, "Bader_charges": {"M": 1.35, "X": -1.26}, "gap_at_Γ_eV": {"r²SCAN+rVV10": 1.22, "PBE0-D3(BJ)": 3.13}}, "before the top": {"distances_Å": {"M–X": 2.55, "M–Y": 2.98, "Y–H": 1.01, "X–H": 1.92}, "Bader_charges": {"M": 1.33, "X": -1.26, "Y": -1.34, "H": 0.45}, "Y's_neighbours_Å": "H 1.01, H 1.02, H 1.02, Zn 1.92", "other_bonds_changed": {"made": {"Zn–N(Y)": 1}}, "gap_at_Γ_eV": {"r²SCAN+rVV10": 0.9, "PBE0-D3(BJ)": 2.8}}, "top": {"distances_Å": {"M–X": 2.81, "M–Y": 2.41, "Y–H": 1.28, "X–H": 1.17}, "Bader_charges": {"M": 1.34, "X": -1.27, "Y": -1.37, "H": 0.56}, "other_bonds_changed": {"made": {"Zn–N(Y)": 1}}, "gap_at_Γ_eV": {"r²SCAN+rVV10": 0.71, "PBE0-D3(BJ)": 2.57}}, "products": {"distances_Å": {"M–X": 3.0, "M–Y": 2.03, "Y–H": 2.37, "X–H": 1.03}, "Bader_charges": {"M": 1.3, "X": -1.31, "Y": -1.33, "H": 0.66}, "Y's_neighbours_Å": "H 1.01, H 1.02, Zn 1.95, Zn 2.03", "other_bonds_changed": {"made": {"Zn–N(Y)": 1}}, "gap_at_Γ_eV": {"r²SCAN+rVV10": 0.54, "PBE0-D3(BJ)": 2.41}}, "atoms_about_M_at_the_top_Å": "Zn(M) 0.00 0.00 0.00; O 1.26 -1.49 -0.31; O -0.97 1.66 0.49; O -1.79 -0.64 -0.58; O -0.11 -0.80 1.84; H(H) 0.64 1.10 -1.75; O 2.02 0.92 0.87; N(Y) -0.19 0.35 -2.38; H -1.01 0.94 -2.23; O(X) 1.19 2.09 -1.45; Sn 0.22 3.17 0.00; H 0.23 0.72 -3.24; O -2.55 1.84 -1.82; O 3.09 0.05 -1.96; Zn 3.13 2.00 -0.98; Zn -0.96 -1.04 -3.60; O 0.95 -1.53 -3.81; Zn 1.00 2.84 -3.26; O 1.82 4.33 -0.59; O 1.86 1.38 -4.44; O -0.56 0.27 -5.31", "rates": {"25 °C": {"log10_prefactor_per_s": 15.0, "log10_rate_once_there_per_s": 5.9, "log10_rate_at_1_bar_per_s": -23.4, "its_range_over_the_methods": [-29.4, -22.9], "free_energy_of_reaction_eV": 2.04}, "400 °C": {"log10_prefactor_per_s": 13.8, "log10_rate_once_there_per_s": 9.8, "log10_rate_at_1_bar_per_s": -8.3, "its_range_over_the_methods": [-10.9, -8.1], "free_energy_of_reaction_eV": 2.73}, "900 °C": {"log10_prefactor_per_s": 13.5, "log10_rate_once_there_per_s": 11.2, "log10_rate_at_1_bar_per_s": -3.0, "its_range_over_the_methods": [-4.5, -2.9], "free_energy_of_reaction_eV": 3.63}}}, "doubts": ["It isn't known whether the film goes back to what it was once the gas is taken away."]}, {"cell": 2, "atoms_M_and_X": [93, 27], "chosen_for": "a low top", "outcome": "The path has one saddle. The barrier counts from another minimum of the molecule's, which lies 0.00 eV under the path's start. With the rest of the film held, the reacting atoms have no unstable vibration at the top, so their softest stands in for it, and any rate is rougher. The products' lowest form is 0.11 eV under the path's own end.", "over_the_free_gas_and_the_bare_film_eV": {"before the top": {"r²SCAN+rVV10": 0.08, "r²SCAN": 0.4, "rev-vdW-DF2": 0.56, "PBE0-D3(BJ)": -0.01}, "top": {"r²SCAN+rVV10": 0.67, "r²SCAN": 0.99, "rev-vdW-DF2": 1.11, "PBE0-D3(BJ)": 0.59}, "products": {"r²SCAN+rVV10": 0.53, "r²SCAN": 0.86, "rev-vdW-DF2": 0.93, "PBE0-D3(BJ)": 0.48}}, "barrier_eV": {"r²SCAN+rVV10": 0.59, "r²SCAN": 0.6, "rev-vdW-DF2": 0.55, "PBE0-D3(BJ)": 0.6}, "r²SCAN+rVV10": {"zero-point_energies_to_add_eV": {"before the top": 0.15, "top": 0.06, "products": 0.13}, "bare_film": {"M's_neighbours_Å": "O 1.93, O 2.01, O 2.01, O 2.36", "X's_neighbours_Å": "Sn 2.00, Zn 2.01, Sn 2.07", "angles_at_X_from_M_degrees": [98, 132], "distances_Å": {"M–X": 2.01}, "Bader_charges": {"M": 1.34, "X": -1.28}, "gap_at_Γ_eV": {"r²SCAN+rVV10": 1.22, "PBE0-D3(BJ)": 3.13}}, "before the top": {"distances_Å": {"M–X": 3.5, "M–Y": 1.97, "Y–H": 1.03, "X–H": 1.82}, "Bader_charges": {"M": 1.3, "X": -1.29, "Y": -1.31, "H": 0.47}, "Y's_neighbours_Å": "H 1.02, H 1.03, H 1.05, Zn 1.97", "other_bonds_changed": {"made": {"O–Sn": 4, "O–Zn": 1}, "parted": {"O–Zn": 2, "O–Sn": 2}}, "gap_at_Γ_eV": {"r²SCAN+rVV10": 1.25, "PBE0-D3(BJ)": 3.11}}, "top": {"distances_Å": {"M–X": 3.24, "M–Y": 2.0, "Y–H": 1.44, "X–H": 1.07}, "Bader_charges": {"M": 1.29, "X": -1.31, "Y": -1.39, "H": 0.61}, "other_bonds_changed": {"made": {"O–Sn": 4, "O–Zn": 1}, "parted": {"O–Sn": 2, "O–Zn": 1}}, "gap_at_Γ_eV": {"r²SCAN+rVV10": 1.14, "PBE0-D3(BJ)": 3.02}}, "products": {"distances_Å": {"M–X": 3.64, "M–Y": 1.98, "Y–H": 3.15, "X–H": 0.98}, "Bader_charges": {"M": 1.29, "X": -1.3, "Y": -1.33, "H": 0.63}, "Y's_neighbours_Å": "H 1.03, H 1.03, Zn 1.98, Zn 2.03", "other_bonds_changed": {"made": {"O–Sn": 3, "O–Zn": 1, "Zn–N(Y)": 1}, "parted": {"O–Sn": 2, "O–Zn": 2}}, "gap_at_Γ_eV": {"r²SCAN+rVV10": 1.14, "PBE0-D3(BJ)": 3.02}}, "atoms_about_M_at_the_top_Å": "Zn(M) 0.00 0.00 0.00; N(Y) -1.92 0.50 -0.23; O 1.49 -1.04 0.98; O 0.98 1.75 -0.50; O 0.96 -0.70 -1.72; O -0.43 0.38 2.33; O -0.75 -2.23 -0.57; H -1.88 1.41 -0.74; H -2.31 0.79 0.66; H(H) -2.08 -0.29 -1.42; Sn -0.43 -1.91 -2.53; O(X) -2.05 -0.63 -2.43; O -2.84 -1.61 1.27; O -1.52 2.82 -1.55; Zn -3.94 -0.71 -0.26; O -0.24 -0.96 -4.36; Sn -3.24 0.73 -3.35; O -1.66 -3.45 -2.94; O -1.78 1.66 -4.28; O -4.59 0.06 -2.00", "rates": {"25 °C": {"log10_prefactor_per_s": 13.9, "log10_rate_once_there_per_s": 3.9, "log10_rate_at_1_bar_per_s": -7.8, "its_range_over_the_methods": [-15.2, -6.4], "free_energy_of_reaction_eV": 1.12}, "400 °C": {"log10_prefactor_per_s": 13.1, "log10_rate_once_there_per_s": 8.7, "log10_rate_at_1_bar_per_s": -1.4, "its_range_over_the_methods": [-4.7, -0.8], "free_energy_of_reaction_eV": 1.78}, "900 °C": {"log10_prefactor_per_s": 12.9, "log10_rate_once_there_per_s": 10.3, "log10_rate_at_1_bar_per_s": 1.0, "its_range_over_the_methods": [-0.9, 1.3], "free_energy_of_reaction_eV": 2.6}}}, "doubts": ["It isn't known whether the film goes back to what it was once the gas is taken away.", "Some of these results are doubtful; see the notes after them."], "notes_on_the_results": {"doubts": ["The path's stretches weren't all joined by saddles' own descents, so it may have a further hump.", "The path's own end is only 0.01 eV under its top, so the way on to the products' lowest form may pass higher."]}}, {"cell": 2, "atoms_M_and_X": [101, 36], "chosen_for": "low products", "outcome": "r²SCAN+rVV10's search for the path failed here. The search hadn't ended after 68 DFT calculations. A separate relaxation, from the potential's products, did converge, and only those products are given.", "over_the_free_gas_and_the_bare_film_eV": {"products": {"r²SCAN+rVV10": 0.09, "r²SCAN": 0.46, "rev-vdW-DF2": 0.38, "PBE0-D3(BJ)": 0.2}}, "r²SCAN+rVV10": {"zero-point_energies_to_add_eV": {"products": 0.14}, "bare_film": {"M's_neighbours_Å": "O 1.93, O 1.94, O 2.05, O 2.13", "X's_neighbours_Å": "Zn 1.94, Sn 2.02, Zn 2.04", "angles_at_X_from_M_degrees": [106, 149], "distances_Å": {"M–X": 1.94}, "Bader_charges": {"M": 1.33, "X": -1.28}, "gap_at_Γ_eV": {"r²SCAN+rVV10": 1.22, "PBE0-D3(BJ)": 3.13}}, "products": {"distances_Å": {"M–X": 3.5, "M–Y": 2.04, "Y–H": 3.05, "X–H": 0.97}, "Bader_charges": {"M": 1.31, "X": -1.29, "Y": -1.4, "H": 0.59}, "Y's_neighbours_Å": "H 1.02, H 1.03, Zn 2.04, Sn 2.13", "other_bonds_changed": {"made": {"O–Zn(M)": 1, "O–Sn": 1, "O(X)–Sn": 2, "Sn–N(Y)": 1}, "parted": {"O–Zn": 1, "O(X)–Sn": 1, "O(X)–Zn": 1}}, "gap_at_Γ_eV": {"r²SCAN+rVV10": 1.2, "PBE0-D3(BJ)": 3.11}}, "atoms_about_M_in_the_products_Å": "Zn(M) 0.00 0.00 0.00; O -0.09 1.82 0.62; N(Y) -1.10 -1.11 1.32; O -1.72 0.17 -1.10; O 0.84 0.23 -1.97; O 1.80 -1.15 0.26; H -1.98 -0.59 1.38; H -0.59 -1.08 2.19; O -0.35 -2.46 -1.28; Sn 1.53 -1.69 -1.81; O 2.02 0.59 2.47; Sn -1.16 -3.09 0.55; O(X) 0.91 -1.96 2.76; Sn 2.09 -3.05 1.22; O -3.01 -2.61 -0.13; Sn 1.08 -0.16 4.05; O 0.49 -4.14 0.88; H(H) 0.58 -2.66 3.34; O 3.52 -2.10 2.26; Zn -2.09 -2.24 3.64; O -1.73 -3.86 2.42; O -0.67 -1.16 4.70; O 2.29 -1.41 5.06; O 1.89 -4.30 3.29; Zn 0.38 -5.40 2.58; Sn 3.23 -3.01 4.12", "rates": {"25 °C": {"free_energy_of_reaction_eV": 0.71}, "400 °C": {"free_energy_of_reaction_eV": 1.38}, "900 °C": {"free_energy_of_reaction_eV": 2.23}}}}, {"cell": 2, "atoms_M_and_X": [104, 13], "chosen_for": "being typical", "outcome": "The path has one saddle.", "over_the_free_gas_and_the_bare_film_eV": {"before the top": {"r²SCAN+rVV10": 1.27, "r²SCAN": 1.63, "rev-vdW-DF2": 1.46, "PBE0-D3(BJ)": 1.38}, "top": {"r²SCAN+rVV10": 1.88, "r²SCAN": 2.27, "rev-vdW-DF2": 1.9, "PBE0-D3(BJ)": 2.2}, "products": {"r²SCAN+rVV10": 0.79, "r²SCAN": 1.17, "rev-vdW-DF2": 0.87, "PBE0-D3(BJ)": 1.03}}, "barrier_eV": {"r²SCAN+rVV10": 0.61, "r²SCAN": 0.64, "rev-vdW-DF2": 0.44, "PBE0-D3(BJ)": 0.82}, "r²SCAN+rVV10": {"zero-point_energies_to_add_eV": {"before the top": 0.18, "top": 0.02, "products": 0.14}, "top's_imaginary_wavenumber_with_the_rest_of_the_film_held_per_cm": 518, "bare_film": {"M's_neighbours_Å": "O 1.91, O 1.99, O 2.00, O 2.09", "X's_neighbours_Å": "Sn 2.05, Sn 2.06, Zn 2.09", "angles_at_X_from_M_degrees": [95, 140], "distances_Å": {"M–X": 2.09}, "Bader_charges": {"M": 1.33, "X": -1.29}, "gap_at_Γ_eV": {"r²SCAN+rVV10": 1.22, "PBE0-D3(BJ)": 3.13}}, "before the top": {"distances_Å": {"M–X": 3.27, "M–Y": 2.01, "Y–H": 1.04, "X–H": 1.63}, "Bader_charges": {"M": 1.3, "X": -1.29, "Y": -1.35, "H": 0.48}, "Y's_neighbours_Å": "H 1.01, H 1.03, H 1.04, Zn 2.01", "other_bonds_changed": {"made": {"O–Zn": 1, "O–Zn(M)": 1}, "parted": {"O–Zn": 1, "O–Zn(M)": 1}}, "gap_at_Γ_eV": {"r²SCAN+rVV10": 1.22, "PBE0-D3(BJ)": 3.15}}, "top": {"distances_Å": {"M–X": 3.07, "M–Y": 2.0, "Y–H": 1.41, "X–H": 1.14}, "Bader_charges": {"M": 1.3, "X": -1.29, "Y": -1.42, "H": 0.56}, "other_bonds_changed": {"made": {"O–Sn": 1, "O–Zn(M)": 1}, "parted": {"O–Zn": 1, "O–Zn(M)": 1, "O–Sn": 1}}, "gap_at_Γ_eV": {"r²SCAN+rVV10": 1.14, "PBE0-D3(BJ)": 2.88}}, "products": {"distances_Å": {"M–X": 3.17, "M–Y": 1.98, "Y–H": 2.88, "X–H": 1.0}, "Bader_charges": {"M": 1.27, "X": -1.32, "Y": -1.38, "H": 0.64}, "Y's_neighbours_Å": "H 1.02, H 1.03, Zn 1.98, Sn 2.12", "other_bonds_changed": {"made": {"O–Sn": 2, "O–Zn(M)": 1, "Sn–N(Y)": 1}, "parted": {"O–Zn": 1, "O–Zn(M)": 1}}, "gap_at_Γ_eV": {"r²SCAN+rVV10": 1.29, "PBE0-D3(BJ)": 3.21}}, "atoms_about_M_at_the_top_Å": "Zn(M) 0.00 0.00 0.00; O -0.85 1.53 -0.89; N(Y) -1.37 0.07 1.45; O 1.57 0.91 0.84; O -0.48 -1.96 -0.26; H(H) -2.25 -0.29 0.42; O 0.63 -0.37 -2.33; H -1.71 1.00 1.73; H -1.84 -0.64 2.01; Zn 0.71 1.66 2.42; O(X) -2.93 -0.87 -0.29; Zn -2.57 2.27 -0.64; Sn -2.33 -2.80 0.27; Sn -0.23 -1.00 3.69; O -2.47 2.61 1.64; O -0.53 1.10 3.81; O -2.36 -2.29 2.29; Sn -4.76 -0.14 -0.88; Zn -4.10 -1.30 2.43; O -5.44 -0.90 0.98; O -5.20 -1.93 -1.68", "rates": {"25 °C": {"log10_prefactor_per_s": 15.5, "log10_rate_once_there_per_s": 5.2, "log10_rate_at_1_bar_per_s": -27.2, "its_range_over_the_methods": [-33.9, -27.2], "free_energy_of_reaction_eV": 1.41}, "400 °C": {"log10_prefactor_per_s": 14.2, "log10_rate_once_there_per_s": 9.7, "log10_rate_at_1_bar_per_s": -9.7, "its_range_over_the_methods": [-12.7, -9.7], "free_energy_of_reaction_eV": 2.08}, "900 °C": {"log10_prefactor_per_s": 13.9, "log10_rate_once_there_per_s": 11.3, "log10_rate_at_1_bar_per_s": -3.6, "its_range_over_the_methods": [-5.3, -3.6], "free_energy_of_reaction_eV": 2.95}}}}], "run_times": ["a relaxation of the film alone, in VASP, with no result: 4,453 s on 16 vCPUs (Intel Xeon).", "r²SCAN+rVV10 relaxation of the film alone, in VASP, 2 runs (105 atoms): 911 to 3,166 s each on 16 vCPUs (AMD EPYC).", "a search for the reaction's paths with the learned potential PET-MAD and D3(BJ), 2 runs (109 atoms): 3,833 to 7,436 s each on 8 vCPUs (AMD EPYC, Intel Xeon).", "r²SCAN+rVV10 search for the saddle and its two sides, in VASP, with the learned potential PET-MAD choosing the steps, 8 runs (109 atoms): 5,620 to 30,303 s each on 16 vCPUs (AMD EPYC, Intel Xeon).", "r²SCAN+rVV10 relaxation of the products, in VASP, with the learned potential PET-MAD choosing the steps, 8 runs (109 atoms): 623 to 3,116 s each on 16 vCPUs (AMD EPYC, Intel Xeon).", "single points in r²SCAN+rVV10, then rev-vdW-DF2, then r²SCAN, then PBE0-D3(BJ), in VASP, 22 runs (4 to 109 atoms): 165 to 13,504 s each on 16 vCPUs (AMD EPYC, Intel Xeon).", "r²SCAN+rVV10 vibrations of the reacting atoms, by finite differences, in VASP, 26 runs (105 to 109 atoms): 2,143 to 22,754 s each on 16 vCPUs (AMD EPYC, Intel Xeon).", "r²SCAN+rVV10 single points with no spin, opposed spins and as a triplet, in VASP, 13 runs (109 atoms): 1,763 to 6,508 s each on 16 vCPUs (AMD EPYC, Intel Xeon).", "r²SCAN+rVV10 relaxation of the film once the gas is taken out, in VASP, with the learned potential PET-MAD choosing the steps, 7 runs (105 atoms): 2,669 to 9,346 s each on 16 vCPUs (AMD EPYC, Intel Xeon).", "r²SCAN+rVV10 relaxation and vibrations of the free gas, in VASP (4 atoms): 650 s on 16 vCPUs (Intel Xeon)."]}